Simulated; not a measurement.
{"formula": "ZrO2", "space_group": "Pca2_1", "property": "a dopant's or impurity's charge states, levels and formation energy", "of": {"defect": "Na on Zr's site"}, "series": ["Guests on Zr's site in ZrO2 (Pca2_1)", "Na on Zr's site in different crystals"], "results": {"r²SCAN": {"method": {"name": "r²SCAN supercell at one k-point, searched from several starting structures in PBEsol, corrected for its size, and set against HSE06's band edges, with the energies of the states that are stable or nearly so from a larger supercell of 192 atoms", "program": "VASP 6.6.1 for the supercells and the alignment of the band edges, and our DFT code for the host's permittivities, gap in HSE06 and competing phases, with our own scripts for the search, the relaxations and the size correction", "known_error": "As it's run here, against 16 measured levels of s and p elements on a site (12 in Si or Ge), this method was 0.09 eV off on average, or 7% of the gap (34% at worst), where guessing mid-gap is 31% off. That passed our mark. It gave no value for 2 more. The tests of the method as it's run here weren't blind: the calculation, and our rules for which values count, were refined after results on those cases had been seen, though nothing was fitted to them. Formation energies were checked only for 8 interstitial 3d metals in Si, and were 0.43 eV (16%) from measured ones on average, and mostly too low.", "formation_energies": "They are VASP's, all raised by 0.01 eV, which is our DFT code's difference from it on single points at a charge of −3, each with its own elements. That is because VASP's PAW files here are lighter."}, "values": {"host_band_gap_in_HSE06_eV": 5.5, "stable_charges": [1, -1, -3], "further_charges_may_be_stable": true, "transition_levels": [{"charges": "+1/-1", "above_valence_band_eV": 1.09, "below_conduction_band_eV": 4.41}, {"charges": "-1/-3", "above_valence_band_eV": 1.4, "below_conduction_band_eV": 4.1}], "formation_energy_with_fermi_level_at_valence_band_top_eV": {"+1": 3.69, "0": 4.82, "-1": 5.88, "-2": 7.42, "-3": 8.67}, "formation_energy_with_fermi_level_in_mid_gap_eV": 0.42, "growth_for_these_energies": {"favours_the_defect": "most", "chemical_potentials_from_elements_at_0_K_eV": {"Na": -2.29, "Zr": -8.99}, "in_equilibrium_with": ["O₂ gas at 1000 K and 1 bar", "solid Na₂ZrO₃ from the Materials Project"]}, "capture_of_a_carrier": {"charge_before": -1, "captures": "electron", "zero_phonon_line_eV": 3.96, "relaxation_energy_eV": null, "mean_phonon_energy_meV": null, "huang_rhys_factor": null, "classical_barrier_to_nonradiative_capture_eV": null, "emission_peak_if_radiative_eV": null, "emission_width_at_300_K_eV": null}}, "bader_charges": {"method": "Bader's partition of r²SCAN's density in our DFT code, on VASP's structures and spins, in units of e. They are usually much smaller than formal charges.", "by_the_cell's_charge": {"+1": {"guest": 0.88, "atom_that_it_replaces": 2.69, "nearest_neighbours": [{"element": "O", "count": 7, "mean_charge": -1.07, "in_the_perfect_crystal": -1.35}]}, "−1": {"guest": 0.87, "atom_that_it_replaces": 2.69, "nearest_neighbours": [{"element": "O", "count": 7, "mean_charge": -1.16, "in_the_perfect_crystal": -1.35}]}, "−3": {"guest": 0.87, "atom_that_it_replaces": 2.69, "nearest_neighbours": [{"element": "O", "count": 7, "mean_charge": -1.32, "in_the_perfect_crystal": -1.35}]}}}, "second_code": {"method": "Our DFT code repeated the stable states in r²SCAN as single points on VASP's structures and spins, with its own PAW files and its own energies of the elements. It then searched each for a lower electronic state, with the spin free and the atoms held. The structures, the band edges, any change in a larger supercell and any hydrogen-like estimate are taken from the first calculation, so those aren't checked.", "levels_above_valence_band": {"(+1/−1)": {"VASP_eV": 1.09, "dft_eV": 1.12, "difference_as_percent_of_the_gap": 0.5}, "(−1/−3)": {"VASP_eV": 1.4, "dft_eV": 1.4, "difference_as_percent_of_the_gap": 0.0}}, "formation_energy_from_the_elements_in_mid_gap": {"VASP_eV": 7.13, "dft_eV": 7.13, "difference_as_percent": 0.1}, "search_by_charge": {"+1": "It found no state more than 0.05 eV lower.", "−1": "It found no state more than 0.05 eV lower.", "−3": "It found no state more than 0.05 eV lower."}}, "g0w0": {"method": "Our DFT code ran G₀W₀ from r²SCAN, without spin–orbit coupling, on the host's own cell, with a k-mesh of 3×3×3, and on the defect's closed shells, with the supercell's 96 sites and one k-point. A closed shell's quasiparticle gives the level with the atoms held, and our own code corrects that for the cell's size, taking its charge as a point. VASP's energy of the relaxation that follows is added where an electron leaves, and subtracted where one arrives. A level that takes several electrons at once is the mean of its steps. These levels weren't converged in the cell's size or checked against measurements, and a d or f level can depend strongly on the functional from which G₀W₀ starts.", "host's_gap_eV": 5.74, "levels": {"(+1/−1)": {"r²SCAN's_level_as_percent_of_HSE06's_gap": 20, "doubt": "Our DFT code warned of this quasiparticle, or it mixes several of r²SCAN's orbitals.", "G₀W₀'s_level_above_its_valence_band_eV": 1.05, "as_percent_of_its_gap": 18, "steps": [{"from_charge": 1, "to_charge": 0, "G₀W₀'s_level_with_the_atoms_held_eV": 5.16, "r²SCAN's_relaxation_energy_eV": 3.64, "change_in_a_larger_supercell_eV": -0.03}, {"from_charge": -1, "to_charge": 0, "G₀W₀'s_level_with_the_atoms_held_eV": 0.13, "r²SCAN's_relaxation_energy_eV": 0.49, "change_in_a_larger_supercell_eV": -0.02}]}, "(−1/−3)": {"r²SCAN's_level_as_percent_of_HSE06's_gap": 25, "no_value_in_G₀W₀": "Some of the charge went to a band."}}}}, "HSE06": {"method": {"name": "HSE06 supercell at one k-point, with the atoms relaxed from where r²SCAN left them after a search in PBEsol, and corrected for its size, with r²SCAN's changes of energy in a larger supercell of 192 atoms", "program": "Our DFT code, after the semilocal runs in VASP 6.6.1, with our own scripts for the search, the relaxations and the size correction", "known_error": "As it's run here, against 18 measured levels of s and p elements on a site (13 in Si or Ge), this method was 0.08 eV off on average, or 9% of the gap (36% at worst), and mostly too high, where guessing mid-gap is 32% off. That passed our mark. The tests of the method as it's run here weren't blind: the calculation, and our rules for which values count, were refined after results on those cases had been seen, though nothing was fitted to them."}, "values": {"host_band_gap_eV": 5.53, "stable_charges": [1, -1, -3], "transition_levels": [{"charges": "+1/-1", "above_valence_band_eV": 1.28, "below_conduction_band_eV": 4.24}, {"charges": "-1/-3", "above_valence_band_eV": 1.52, "below_conduction_band_eV": 4.01}], "further_charges_may_be_stable": true}}, "DD-RSH-CAM": {"method": {"name": "DD-RSH-CAM supercell at one k-point, with the atoms relaxed from where r²SCAN left them after a search in PBEsol, and corrected for its size, with r²SCAN's changes of energy in a larger supercell of 192 atoms", "program": "Our DFT code, after the semilocal runs in VASP 6.6.1, with our own scripts for the search, the relaxations and the size correction", "known_error": "As it's run here, against 16 measured levels of s and p elements on a site (13 in Si or Ge), this method was 0.10 eV off on average, or 10% of the gap (42% at worst), and mostly too high, where guessing mid-gap is 31% off. That passed our mark. It gave no value for 2 more. The tests of the method as it's run here weren't blind: the calculation, and our rules for which values count, were refined after results on those cases had been seen, though nothing was fitted to them."}, "values": {"host_band_gap_eV": 6.48, "stable_charges": [1, -1, -3], "transition_levels": [{"charges": "+1/-1", "above_valence_band_eV": 1.98, "below_conduction_band_eV": 4.5}, {"charges": "-1/-3", "above_valence_band_eV": 2.19, "below_conduction_band_eV": 4.29}], "further_charges_may_be_stable": true}}}, "formation_energy_from_the_elements_in_mid_gap": {"about": "The guest comes from its element at 0 K, and any atom that it replaces returns to its own, so no compound limits their chemical potentials. The Fermi level is in the middle of HSE06's gap, and each method has its own lowest charge there. The elements have r²SCAN's structures and magnetic orders in each method, but for weak moments and moves worth under 0.05 eV, and any change that r²SCAN found in a larger supercell is added in each. Unless it's noted otherwise, the r²SCAN and rev-vdW-DF2 values are VASP's, shifted by our DFT code's difference from it on single points in r²SCAN. The HSE06 value comes from the same code and supercells as its levels, with no dispersion forces. The rev-vdW-DF2 value comes from single points in VASP on r²SCAN's structures and spins, at each charge within 0.5 eV of the lowest in r²SCAN. HSE06's and rev-vdW-DF2's formation energies haven't been checked against measurements. HSE06's value rests on elemental Zr, and a hybrid is poorly suited to a metal with partly filled d bands.", "r²SCAN": {"program": "VASP, shifted towards our DFT code", "charge": -3, "energy_eV": 7.13}, "HSE06": {"program": "our DFT code", "charge": -3, "energy_eV": 7.27, "by_charge_with_fermi_level_at_valence_band_top_eV": {"+1": 9.96, "−1": 12.53, "−3": 15.56}}, "rev-vdW-DF2": {"program": "VASP, shifted towards our DFT code", "charge": -3, "energy_eV": 6.58}, "agreement": {"on_the_sign": "they agree", "spread_eV": 0.69, "spread_as_percent_of_the_mean_size": 10}}, "explaining_quantities": {"about": "These are for the first supercell, and the charges that came out stable, except those whose energy is only an estimate. Each functional relaxes from the last one's structure, and stops once it's predicted to gain under 8 meV more (16 in r²SCAN, after its first step), so distances may be a few hundredths of an Å off its own minimum, or still the last one's. One k-point can split bonds that should be equal, by as much as 6% for a soft centre in a narrow gap, and so a splitting of that size doesn't show a real distortion. A guest's move off its site may be false too. Orbitals are Kohn–Sham ones at the supercell's one k-point, which misses the band edges, and count from that functional's own valence-band top with no correction for the cell's charge, so they aren't transition levels. The nearest atoms needn't all be bonded.", "host_band_edges_on_r²SCAN's_structure_with_the_mean_potentials_aligned": {"r²SCAN": {"valence_band_top_eV": 0.0, "conduction_band_bottom_eV": 4.39}, "HSE06": {"valence_band_top_eV": -0.73, "conduction_band_bottom_eV": 4.77}}, "host_static_permittivity_in_r²SCAN_principal_values": [21.9, 27.6, 28.1], "r²SCAN": {"moments_and_shares": "within VASP's atomic spheres", "nearest_atoms_of_the_replaced_atom_Å": {"O": [2.04, 2.13, 2.14, 2.16, 2.16, 2.26, 2.26]}, "by_charge": {"+1": {"nearest_atoms_Å": {"O": [2.13, 2.23, 2.29, 2.35, 2.38, 2.52]}, "guest_off_its_site_Å": 0.25, "largest_move_of_a_host_atom_Å": 0.87, "the_cell's_moment_μB": 0, "highest_filled_orbital": {"eV": 0.05, "percent_on_the_guest": 0}, "lowest_empty_orbital": {"eV": 3.64, "percent_on_the_guest": 0}}, "-1": {"no_atom_moved_in_this_functional": true, "nearest_atoms_Å": {"O": [2.11, 2.22, 2.33, 2.33, 2.43, 2.44]}, "guest_off_its_site_Å": 0.25, "largest_move_of_a_host_atom_Å": 0.89, "the_cell's_moment_μB": 0, "highest_filled_orbital": {"eV": 0.11, "percent_on_the_guest": 0}, "lowest_empty_orbital": {"eV": 3.84, "percent_on_the_guest": 0}}, "-3": {"no_atom_moved_in_this_functional": true, "nearest_atoms_Å": {"O": [2.19, 2.24, 2.32, 2.35, 2.38, 2.4, 2.47]}, "guest_off_its_site_Å": 0.06, "largest_move_of_a_host_atom_Å": 0.27, "the_cell's_moment_μB": 0, "highest_filled_orbital": {"eV": 0.05, "percent_on_the_guest": 0}, "lowest_empty_orbital": {"eV": 4.46, "percent_on_the_guest": 0}}}}, "HSE06": {"moments_and_shares": "Hirshfeld's and Voronoi's, in our DFT code", "nearest_atoms_of_the_replaced_atom_Å": {"O": [2.04, 2.13, 2.13, 2.15, 2.16, 2.26, 2.29]}, "by_charge": {"+1": {"nearest_atoms_Å": {"O": [2.14, 2.25, 2.31, 2.39, 2.42, 2.51]}, "guest_off_its_site_Å": 0.24, "largest_move_of_a_host_atom_Å": 0.94, "the_cell's_moment_μB": 0, "highest_filled_orbital": {"eV": 0.03, "percent_on_the_guest": 1}, "lowest_empty_orbital": {"eV": 5.33, "percent_on_the_guest": 0}}, "-1": {"nearest_atoms_Å": {"O": [2.13, 2.23, 2.34, 2.36, 2.44, 2.44]}, "guest_off_its_site_Å": 0.24, "largest_move_of_a_host_atom_Å": 0.95, "the_cell's_moment_μB": 0, "highest_filled_orbital": {"eV": 0.1, "percent_on_the_guest": 1}, "lowest_empty_orbital": {"eV": 5.4, "percent_on_the_guest": 0}}, "-3": {"nearest_atoms_Å": {"O": [2.2, 2.26, 2.34, 2.36, 2.39, 2.4, 2.5]}, "guest_off_its_site_Å": 0.06, "largest_move_of_a_host_atom_Å": 0.28, "the_cell's_moment_μB": 0, "highest_filled_orbital": {"eV": 0.02, "percent_on_the_guest": 0}, "lowest_empty_orbital": {"eV": 5.6, "percent_on_the_guest": 0}}}}, "DD-RSH-CAM": {"moments_and_shares": "Hirshfeld's and Voronoi's, in our DFT code", "nearest_atoms_of_the_replaced_atom_Å": {"O": [2.04, 2.12, 2.12, 2.13, 2.17, 2.26, 2.32]}, "by_charge": {"+1": {"nearest_atoms_Å": {"O": [2.15, 2.25, 2.31, 2.42, 2.46, 2.48]}, "guest_off_its_site_Å": 0.25, "largest_move_of_a_host_atom_Å": 0.98, "the_cell's_moment_μB": 0, "highest_filled_orbital": {"eV": -0.01, "percent_on_the_guest": 0}, "lowest_empty_orbital": {"eV": 6.35, "percent_on_the_guest": 0}}, "-1": {"nearest_atoms_Å": {"O": [2.07, 2.13, 2.23, 2.34, 2.4, 2.41, 2.48]}, "guest_off_its_site_Å": 0.24, "largest_move_of_a_host_atom_Å": 1.0, "the_cell's_moment_μB": 0, "highest_filled_orbital": {"eV": 0.04, "percent_on_the_guest": 0}, "lowest_empty_orbital": {"eV": 6.42, "percent_on_the_guest": 0}}, "-3": {"nearest_atoms_Å": {"O": [2.21, 2.26, 2.34, 2.36, 2.4, 2.4, 2.55]}, "guest_off_its_site_Å": 0.06, "largest_move_of_a_host_atom_Å": 0.29, "the_cell's_moment_μB": 0, "highest_filled_orbital": {"eV": 0.03, "percent_on_the_guest": 0}, "lowest_empty_orbital": {"eV": 6.55, "percent_on_the_guest": 0}}}}}, "structure": {"host": {"relaxed_in": "r²SCAN", "relaxed_by": "our DFT code", "cell": {"a": 5.286, "b": 5.072, "c": 5.097}, "sites": [["Zr", "4a", 0.0306, 0.2335, 0], ["O", "4a", 0.1342, 0.4323, 0.3583], ["O", "4a", 0.2294, 0.9637, 0.7512]], "starting_structure": "a calculated one from the Materials Project"}, "defect_in_r²SCAN": {"supercell_vectors_Å": [[10.572, 0.0, 0.0], [5.286, -10.144, 0.0], [5.286, 0.0, -10.195]], "the_16_nearest_atoms_from_the_guest_by_charge_Å": {"+1": [["O", 0.04, 1.81, -1.02], ["O", -1.47, -0.89, 1.27], ["O", 1.31, -1.27, 1.28], ["O", 1.26, -1.24, -1.46], ["O", -1.63, -0.88, -1.45], ["O", 1.5, 1.5, -1.09], ["O", 1.03, 1.48, 1.76], ["O", -1.85, 1.86, 1.6], ["Zr", -0.32, -2.15, 2.42], ["O", -0.77, -3.14, -0.8], ["Zr", -2.59, -2.11, -0.11], ["Zr", -0.24, -2.1, -2.6], ["Zr", 2.65, -2.11, -0.13], ["O", 2.49, 1.79, 1.57], ["Zr", 2.36, -0.05, 2.55], ["Zr", 2.33, 0.16, -2.71]], "-1": [["O", 0.04, 1.82, -1.01], ["O", -1.48, -0.88, 1.21], ["O", 1.35, -1.27, 1.22], ["O", 1.51, 1.45, -1.02], ["O", 1.23, -1.27, -1.51], ["O", -1.67, -0.91, -1.51], ["O", 0.6, 1.2, 2.04], ["Zr", -0.29, -2.12, 2.38], ["O", -2.03, 1.89, 1.63], ["Zr", 2.31, 0.19, 2.41], ["O", -0.81, -3.15, -0.85], ["Zr", -2.61, -2.13, -0.14], ["Zr", 2.64, -2.13, -0.16], ["Zr", -0.28, -2.11, -2.66], ["Zr", 2.31, 0.13, -2.75], ["O", -3.39, 1.23, -0.85]], "-3": [["O", -0.93, 1.79, -0.84], ["O", -1.48, -1.09, 1.28], ["O", 1.85, 1.07, -0.9], ["O", 0.6, 1.0, 2.04], ["O", 1.31, -1.49, 1.31], ["O", 1.2, -1.53, -1.41], ["O", -1.67, -1.16, -1.41], ["O", -2.09, 1.69, 1.8], ["Zr", 2.28, -0.04, 2.49], ["Zr", -0.31, -2.35, 2.46], ["Zr", 2.29, -0.03, -2.57], ["Zr", -0.3, -2.35, -2.56], ["Zr", 2.61, -2.35, -0.07], ["Zr", -2.62, -2.37, -0.04], ["O", 0.57, 1.0, -3.4], ["O", -0.85, -3.43, -0.77]]}}}, "notes": {"on all the methods": ["Charges from +1 to −3 were calculated, in a supercell of 96 atoms whose images lie 10.6 Å apart. There, at one mean-value k-point, away from Γ, VASP relaxed 117 defect structures with PBEsol, and then, with r²SCAN, the best at each charge that the defect held. A relaxation stops, often at its first step in the second functional, once it is predicted to gain under 4 meV more in the first or 8 meV in the second (16 after its first step), and that gain is counted. One that runs out of steps may have up to 50 meV left. The size correction (after Kumagai and Oba) uses a static permittivity of 22 to 28 by axis. Of the structures in PBEsol, 44 began from random distortions, at charges of +1, 0, −1, −2 and −3, and 22 of these came to no usable end. Where PBEsol left other forms near the best there, the lowest few were relaxed in r²SCAN too. Last, at +1, 16 in PBEsol began with two of the host's O atoms joined, which led to a lower state at a charge of +1. That stage, with its finds carried to nearby charges, lowered the first supercell's own state by 0.39 eV at +1.", "This Na has no valence electron left to give once the defect's charge is −3, so at −1 and +1 the further holes are on the host's atoms.", "Only the nearest neighbours are listed, so longer bonds may be left out.", "Every value leaves out spin–orbit coupling, which in r²SCAN hardly changes the host's gap.", "The host was relaxed with its symmetry kept. On a coarser k-mesh that both codes took, VASP's gap with the supercell's PAW files differs from our DFT code's in HSE06 by +0.004 eV (+0.1%), and in DD-RSH-CAM by +0.013 eV (+0.2%).", "DD-RSH-CAM's share of exact exchange comes from the electronic permittivity in r²SCAN, and wasn't made self-consistent. Fitted to the screening in the random-phase approximation on r²SCAN's bands, its inverse range is 1.49 Å⁻¹.", "The search can still miss a lower structure. In 91 settled defects of a random sample, twelve further random starting structures at each charge that they held lowered the least energy at some Fermi level by over 0.1 eV in 11, in r²SCAN's first supercell. The median of those falls was 0.4 eV (17% of the gap), and the largest 1.9 eV. Counting unstable charges too, 27 of 424 states fell by over 0.1 eV. This record's values include no such further random structures.", "At a charge of +1, the search's last stage replaced its earlier state, for a gain of under 0.5 eV. That earlier state could still be the lower in a larger supercell or a hybrid.", "To scale any error here, 0.1 eV is 1.8% of this crystal's gap in HSE06. The tests and other runs of ours that the methods' notes cite mostly used earlier builds of the programs."], "on r²SCAN": ["Aligned by the mean electrostatic potential, HSE06's valence-band top lies 0.73 eV below r²SCAN's, and its conduction-band bottom 0.38 eV above r²SCAN's, whose gap is 4.39 eV with the supercell's settings. Unless it is said below, a deep level stays put while those edges move, so its depth changes by that edge's shift.", "With r²SCAN, VASP also relaxed the states that are stable or nearly so in a larger supercell, of 192 atoms whose images lie 14.4 Å apart, and corrected them likewise. That changed their energies by +0.02 eV at +1, −0.01 eV at 0, −0.03 eV at −1, +0.03 eV at −2 and +0.03 eV at −3. The results include those changes, while the structures and the relaxation that follows a capture are the first cell's. Any other charge takes the change of the nearest one that was repeated. Counting from the valence-band top, the first cell alone gave (+1/−1) at 1.12 eV; (−1/−3) at 1.37 eV.", "The level (+1/−1) takes more than one electron at once, but there the charge 0 lies 0.04 eV higher, so near that a negative U isn't shown. The level (−1/−3) takes more than one electron at once (negative U), and there the charge −2 lies 0.14 eV higher.", "At a charge of −3, it has 7 O at 2.19 to 2.47 Å, where Zr had 7 O at 2.04 to 2.27 Å.", "At a charge of −1 the defect can capture an electron from the conduction-band bottom, which frees 3.96 eV. The atoms then move, by 5.2 amu^½ Å in mass-weighted distance. Any error in HSE06's gap passes into these energies. This capture is at the level (−1/−2), 1.54 eV above the valence-band top and 3.96 eV below the conduction-band bottom. That isn't among the levels above, since the state at a charge of −2 misses being stable by 0.14 eV where it comes nearest. In that state, with one unpaired electron and 66% of the atoms' spin on one O, it has 7 O at 2.18 to 2.45 Å, where Zr had 7 O at 2.04 to 2.27 Å. With the atoms held, the captured electron's level lies near its band as the supercell's own run has that, which needn't be at the edge from which these energies count. So it may be mixed with that band's states, which would weaken the forces, and the relaxation energy, the phonons' energy, the Huang–Rhys factor, the barrier and any emission aren't settled. The electron is taken from its band's edge, though by this method it first traps itself in this crystal, by perhaps 0.28 eV, which would lower the zero-phonon line by as much. In our tests of an earlier version of this method in GaN, emission peaks were 0.15 to 0.9 eV too low, or 4 to 26% of its gap.", "O₂ is taken as no richer than at 1000 K and 1 bar, and all else is at 0 K. With the Fermi level less than 2.61 eV below the conduction-band bottom its energy is below zero, so it would form until it had pushed the Fermi level back.", "HSE06 often makes so wide a gap too narrow, by a few tenths of an eV or, in the widest, by over 2 eV, so levels may lie further from one edge or both than is given, and one just inside the true gap may be missed. The edges' error also passes into the formation energies of charged states, and of those with a shallow or localised carrier.", "The chemical potentials rest on energies at 0 K in r²SCAN, by our DFT code, of the elements, the host and any competing phases, each relaxed within its symmetry and searched for lower magnetic states in small cells. Those phases were picked from lists of known and predicted crystals by earlier calculations and learned potentials' estimates, so one may have been missed. Unmeasured cells that seem to be only the host with a little of the guest weren't counted.", "The potentials depend on a compound of which our lists have no measured structure. If it isn't really so stable, the defect would usually cost less.", "Between the charges +1 and −1 this Na's Bader charge changes by only 0.01 e, so the carriers that make that difference probably lie mostly on the host's atoms.", "Between the charges −1 and −3 this Na's Bader charge changes by only 0.01 e, so the carriers that make that difference probably lie mostly on the host's atoms."], "on HSE06": ["Our DFT code then relaxed the perfect cell and six of the defect's structures in HSE06, on the same lattice. The perfect cell's atoms moved by up to 0.02 Å, which gained 0.05 eV, and the defect's structures were given the same moves beforehand. The valence-band top and the gap of 5.53 eV are HSE06's by our DFT code for the crystal's own cell, whose atoms were relaxed likewise, but on a k-mesh and with its symmetry kept. That widened the gap by 0.03 eV.", "At each structure's end our DFT code searched for a lower electronic state, with the net spin free. The atoms were held in that search, so it can miss a state that is lower only once they have moved. For the states that count it found none more than 0.03 eV lower.", "With r²SCAN, VASP also relaxed the states that are stable or nearly so in a larger supercell, of 192 atoms whose images lie 14.4 Å apart, and corrected them likewise. That changed their energies by +0.02 eV at +1, −0.01 eV at 0, −0.03 eV at −1, +0.03 eV at −2 and +0.03 eV at −3. HSE06 wasn't run in that cell, and its energies at those charges are given the same changes. Any other charge takes the change of the nearest one that was repeated.", "As the Fermi level rises through the gap, the defect's charge goes from +1 to −1, then −3. (+1/−1) lies 1.28 eV above the valence-band top and 4.24 eV below the conduction-band bottom. It takes more than one electron at once (negative U), and there the charge 0 lies 0.21 eV higher. (−1/−3) lies 1.52 eV above the valence-band top and 4.01 eV below the conduction-band bottom. It takes more than one electron at once (negative U), and there the charge −2 lies 0.31 eV higher.", "Counting from the valence-band top, the study from r²SCAN's energies, in HSE06's gap of 5.50 eV on r²SCAN's structure, has (+1/−1) at 1.09 eV; (−1/−3) at 1.40 eV.", "At a charge of −3, it has 7 O at 2.20 to 2.50 Å, where Zr had 7 O at 2.04 to 2.29 Å.", "The defect's own relaxation in HSE06 gained 0.08 eV at +1, 0.07 eV at 0, 0.05 eV at −1, 0.06 eV at −2 and 0.02 eV at −3.", "The following capture's numbers are only for information, and aren't settled, since one of its two states isn't counted as stable. At a charge of −1 the defect can capture an electron from the conduction-band bottom, which frees 3.70 eV. The atoms then move, by 5.4 amu^½ Å in mass-weighted distance, and give 3.95 eV to phonons, which is more than that, so it gives off no light. Of that relaxation, 0.27 eV is the correction for the cell's size, mostly for the ions' polarisation beyond it. The motion and its forces are only those within the cell. By the forces that set off that motion, the phonons' mean energy is 36 meV, and so the Huang–Rhys factor is 110. The two states' parabolas cross 0.00 eV up, which is the classical barrier to capture without light. Any error in HSE06's gap passes into these energies. This capture is at the level (−1/−2), 1.83 eV above the valence-band top and 3.70 eV below the conduction-band bottom. That isn't among the levels above, since the state at a charge of −2 misses being stable by 0.31 eV where it comes nearest. In that state, with one unpaired electron and 80% of the atoms' spin on one O, it has 7 O at 2.20 to 2.50 Å, where Zr had 7 O at 2.04 to 2.29 Å.", "HSE06 often makes so wide a gap too narrow, by a few tenths of an eV or, in the widest, by over 2 eV, so levels may lie further from one edge or both than is given, and one just inside the true gap may be missed.", "The search didn't go past a charge of +1, at which two O are bonded to each other. Such a state can often take a further hole, so a higher charge may be stable."], "on DD-RSH-CAM": ["Our DFT code then relaxed the perfect cell and six of the defect's structures in DD-RSH-CAM, on the same lattice. The perfect cell's atoms moved by up to 0.06 Å, which gained 0.20 eV, and the defect's structures were given the same moves beforehand. The valence-band top and the gap of 6.48 eV are DD-RSH-CAM's by our DFT code for the crystal's own cell, whose atoms were relaxed likewise, but on a k-mesh and with its symmetry kept. That widened the gap by 0.08 eV. DD-RSH-CAM's share of exact exchange falls from 100% at short range to 20% at long range, which is the inverse of the crystal's electronic permittivity, and is half way between at 0.3 Å. Where a band edge is made of d levels whose shell isn't full, DD-RSH-CAM's gap can be far too wide: by 1 to 3 eV in the monoxides from MnO to NiO (Liu et al., 2020, J. Phys.: Condens. Matter 32, 015502). In our tests it is 0.7 eV too wide in TiO₂, whose shell is empty, and in LiCoO₂, whose cobalt has no moment, it is 6.5 eV where HSE06 gives 4.2.", "At each structure's end our DFT code searched for a lower electronic state, with the net spin free. The atoms were held in that search, so it can miss a state that is lower only once they have moved. For the states that count it found none more than 0.03 eV lower.", "With r²SCAN, VASP also relaxed the states that are stable or nearly so in a larger supercell, of 192 atoms whose images lie 14.4 Å apart, and corrected them likewise. That changed their energies by +0.02 eV at +1, −0.01 eV at 0, −0.03 eV at −1, +0.03 eV at −2 and +0.03 eV at −3. DD-RSH-CAM wasn't run in that cell, and its energies at those charges are given the same changes. Any other charge takes the change of the nearest one that was repeated.", "As the Fermi level rises through the gap, the defect's charge goes from +1 to −1, then −3. (+1/−1) lies 1.98 eV above the valence-band top and 4.50 eV below the conduction-band bottom. It takes more than one electron at once (negative U), and there the charge 0 lies 0.22 eV higher. (−1/−3) lies 2.19 eV above the valence-band top and 4.29 eV below the conduction-band bottom. It takes more than one electron at once (negative U), and there the charge −2 lies 0.15 eV higher.", "Counting from the valence-band top, the study from r²SCAN's energies, in HSE06's gap of 5.5 eV, has (+1/−1) at 1.09 eV; (−1/−3) at 1.40 eV. That puts (+1/−1) 4.41 eV and (−1/−3) 4.10 eV below HSE06's conduction-band bottom.", "At a charge of −3, it has 7 O at 2.21 to 2.55 Å, where Zr had 7 O at 2.03 to 2.33 Å. At a charge of −1, it has 7 O at 2.07 to 2.48 Å, where Zr had 7 O at 2.03 to 2.33 Å, and one O atom has moved 1.0 Å off its site, and two O have formed a bond of 1.45 Å.", "The defect's own relaxation in DD-RSH-CAM gained 0.18 eV at +1, 0.15 eV at 0, 0.12 eV at −1, 0.11 eV at −2 and 0.05 eV at −3.", "The following capture's numbers are only for information, and aren't settled, since one of its two states isn't counted as stable. At a charge of −1 the defect can capture an electron from the conduction-band bottom, which frees 4.13 eV. The atoms then move, by 5.5 amu^½ Å in mass-weighted distance, and give 4.18 eV to phonons, which is more than that, so it gives off no light. Of that relaxation, 0.25 eV is the correction for the cell's size, mostly for the ions' polarisation beyond it. The motion and its forces are only those within the cell. By the forces that set off that motion, the phonons' mean energy is 29 meV, and so the Huang–Rhys factor is 143. The two states' parabolas cross 0.00 eV up, which is the classical barrier to capture without light. Any error in DD-RSH-CAM's gap passes into these energies. This capture is at the level (−1/−2), 2.35 eV above the valence-band top and 4.13 eV below the conduction-band bottom. That isn't among the levels above, since the state at a charge of −2 misses being stable by 0.15 eV where it comes nearest. In that state, with one unpaired electron and 85% of the atoms' spin on one O, it has 7 O at 2.19 to 2.54 Å, where Zr had 7 O at 2.03 to 2.33 Å.", "The search didn't go past a charge of +1, at which two O are bonded to each other. Such a state can often take a further hole, so a higher charge may be stable."]}, "run_times": ["HSE06 single point, with a search for lower states, in our DFT code (96 atoms): 16 s on one H200.", "HSE06 relaxation, with a search for lower states, in our DFT code (96 atoms): 32 s on one H200.", "HSE06 band edges of the host in our DFT code (12 atoms): 16 s on 16 vCPUs (AMD EPYC).", "HSE06 relaxation of the host's own cell in our DFT code (12 atoms): 37 s on 8 vCPUs (AMD EPYC).", "HSE06 band edges of the host in our DFT code (12 atoms): 73 s on 8 vCPUs (Intel Xeon).", "HSE06 relaxation, with a search for lower states, in our DFT code, 6 runs (96 atoms): 593 to 3,768 s each on 8 vCPUs (AMD EPYC, Intel Xeon).", "DD-RSH-CAM single point, with a search for lower states, in our DFT code (96 atoms): 27 s on one H200.", "DD-RSH-CAM relaxation, with a search for lower states, in our DFT code (96 atoms): 19 s on one H200.", "DD-RSH-CAM band edges of the host in our DFT code (12 atoms): 26 s on 16 vCPUs (AMD EPYC).", "DD-RSH-CAM relaxation of the host's own cell in our DFT code (12 atoms): 79 s on 8 vCPUs (AMD EPYC).", "DD-RSH-CAM band edges of the host in our DFT code (12 atoms): 36 s on 8 vCPUs (AMD EPYC).", "DD-RSH-CAM relaxation, with a search for lower states, in our DFT code, 6 runs (96 atoms): 1,093 to 3,927 s each on 8 vCPUs (AMD EPYC, Intel Xeon).", "HSE06 single point, with a search for lower states, in our DFT code (96 atoms): 1,207 s on 8 vCPUs (Intel Xeon).", "DD-RSH-CAM single point, with a search for lower states, in our DFT code (96 atoms): 4,281 s on 8 vCPUs (Intel Xeon).", "HSE06 single point of a reference in our DFT code, 2 runs (1 to 2 atoms): 18 to 41 s each on 8 vCPUs (AMD EPYC).", "r²SCAN single point, with a search for lower states, in our DFT code, 4 runs (96 atoms): 63 to 136 s each on 8 vCPUs (AMD EPYC, Intel Xeon).", "r²SCAN single point of a reference in our DFT code, 2 runs (1 to 2 atoms): 4 to 8 s each on 8 vCPUs (AMD EPYC).", "G₀W₀ of the host in our DFT code (12 atoms): 18 s on 16 vCPUs (AMD EPYC).", "G₀W₀ of a doped supercell in our DFT code, 3 runs (96 atoms): 177 to 227 s each on 16 vCPUs (Intel Xeon)."]}